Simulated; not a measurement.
{"formula": "Gd2Ta2O7Cl2", "space_group": "C2/m", "property": "Mössbauer parameters", "of": {"nucleus": "155Gd"}, "method": {"name": "r²SCAN", "program": "dft", "known_error": "In our tests its isomer shifts missed 17 measured ones by 0.02 mm/s on average, of a range of 0.7."}, "notes": ["The parameters are for atoms at rest. Velocities are for the γ ray of 86.5 keV. The coupling is eQVzz, for the ground level's tabulated quadrupole moment Q of +1270 mb (Stone, IAEA, INDC(NDS)-0833, 2021).", "The isomer shift is against a source in SmPd₃, from the density at the nucleus by a straight line that is fitted to the measured shifts of 17 sites. Thirteen of those sites are in closely related silicides, and none is in an oxide. In our tests on three metals, Vzz was 0.4 to 1.6 times the measured one.", "Spin–orbit coupling is left out, which can move the gradients at and beside Gd and Ta. In our tests it moved some heavy elements' by next to nothing, and Bi's in Bi₂Se₃ by over half.", "The gradients are those of the magnetic state, whose order, uneven filling of the orbitals or slight distortion can give a site a gradient or an asymmetry that the structure's symmetry forbids.", "The remaining notes are on the crystal's structure and ground state.", "In a wide-gap oxide of Ti, V, Nb, Ta, Mo or W, the gap in r²SCAN is typically 0 to 15% below the measured edge of absorption, by our tests.", "r²SCAN can choose the wrong magnetic order, or give one to a crystal that really has none."], "values": {"sites": {"Gd": {"isomer_shift_mm_per_s": 0.61, "quadrupole_coupling_mm_per_s": 1.44, "Vzz_1e21_V_per_m2": 3.27, "asymmetry": 0.4, "Vzz_axis": "at 86° to its shortest bond (to O)"}}}, "structure": {"cell": {"a": 15.288, "b": 3.891, "c": 6.842, "beta": 113.97}, "sites": [["Gd", "4i", 0.3056, 0, 0.3374], ["Ta", "4i", 0.0349, 0, 0.3007], ["O", "2a", 0, 0, 0], ["O", "4i", 0.0822, 0, 0.6559], ["O", "4i", 0.1773, 0, 0.4357], ["O", "4i", 0.4516, 0, 0.6565], ["Cl", "4i", 0.3205, 0, 0.9345]], "relaxed_in": "r²SCAN", "starting_structure": "a calculated one from the Open Quantum Materials Database"}, "ground_state": {"method": "r²SCAN", "program": "dft", "energy_above_hull_meV_per_atom": 0, "magnetic_order": "antiferromagnetic"}, "notes_on_the_results": {"notes": ["No hyperfine field is given, since in our tests at Eu and Gd its contact part was 3 to 8 times the whole measured field."]}, "run_times": {"this_property": ["r²SCAN single point with electric field gradients (26 atoms, 120 k-points, spin-polarised): 49 s on 16 vCPUs (AMD EPYC)."]}}